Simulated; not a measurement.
{"series": "Exchange of hydroxide, oxide or water for L, with a charge of 0, to give W(VI) with 1 × L, at a net charge of 0", "what_changes": "the ligand L", "about": "These values are gathered from the members' own records, and the series may have further members that aren't given here. A pair of members is compared in the methods that have both. The methods disagree on it if two put it in opposite orders, each by more than any stated margin, and it's otherwise too close to tell if one is within that margin. Signs are counted likewise. A percentage is null where the mean size is within the margin. Agreement between methods doesn't show that they're right.", "quantities": [{"quantity": "log₁₀ K of exchange, with 12 outer waters", "methods_and_checks": ["Single points in def2-TZVPD and SMD water, with any CCSD(T) in a local approximation (DLPNO) and near its basis limit, on B3LYP-D4's structures and vibrations of the lowest forms that a learned potential proposed, at 25 °C. Any CCSD(T) has ωB97M-V's outer waters. All methods share their arrangements, which scatter by about 6 kJ/mol a solute, so small differences between members may be chance. We found too few measured constants of this sort to check it. As a rough guide, this is the check of our binding constants. Against 553 binding constants that were measured, or follow from measured constants, ωB97M-V's values with 12 outer waters were 2.5 powers of ten off on average (50% of their mean size), with a mean error of +1.8.", {"for": ["L-lactate, as C₃H₆O₃", "L-malate, as C₄H₆O₅", "L-tartrate, as C₄H₆O₆", "acetate, as C₂H₄O₂", "acetohydroxamate, as C₂H₅NO₂", "catecholate, as C₆H₆O₂", "ethylene glycol, as C₂H₆O₂", "fluoride, as HF", "glycinate, as C₂H₅NO₂", "glycolate, as C₂H₄O₃", "malonate, as C₃H₄O₄", "maltolate, as C₆H₆O₃", "oxalate, as C₂H₂O₄", "peroxide, as H₂O₂", "phenolate, as C₆H₆O", "phosphate, as H₃PO₄", "picolinate, as C₆H₅NO₂", "salicylate, as C₇H₆O₃", "silicate, as H₄SiO₄"], "about": "The local approximation can err more for a metal's oxo ions than for other species. On seven such reactions it was within 0.04 eV of canonical CCSD(T) for four, and off by 1.0, 2.2 and 2.3 powers of ten for the rest, the last being for HMnO₄'s pKa with no outer waters, which it puts at −2.0 against the canonical −4.3 (about 50% off)."}], "members": [{"member": "8-hydroxyquinolinate, as C₉H₇NO", "note": "[WO₂(OH)₂(H₂O)₂] + C₉H₇NO ⇌ [WO₂(C₉H₆NO)(OH)(H₂O)] + 2 H₂O.", "ωB97M-V": 8.5, "PBE0-D3(BJ)": 9.7, "r²SCAN-D4": 8.3}, {"member": "L-lactate, as C₃H₆O₃", "note": "[WO₂(OH)₂(H₂O)₂] + C₃H₆O₃ ⇌ [WO(C₃H₄O₃)(OH)₂(H₂O)] + 2 H₂O.", "PBE0-D3(BJ)": 4.5, "r²SCAN-D4": 2.8}, {"member": "L-malate, as C₄H₆O₅", "note": "[WO₂(OH)₂(H₂O)₂] + C₄H₆O₅ ⇌ [WO(C₄H₄O₅)(OH)₂] + 3 H₂O.", "ωB97M-V": 4.9, "PBE0-D3(BJ)": 6.5, "r²SCAN-D4": 5.4}, {"member": "L-tartrate, as C₄H₆O₆", "note": "[WO₂(OH)₂(H₂O)₂] + C₄H₆O₆ ⇌ [WO(C₄H₄O₆)(OH)₂(H₂O)] + 2 H₂O.", "ωB97M-V": 2.8, "PBE0-D3(BJ)": 4.0, "r²SCAN-D4": 3.3}, {"member": "acetate, as C₂H₄O₂", "note": "[WO₂(OH)₂(H₂O)₂] + C₂H₄O₂ ⇌ [WO₂(C₂H₃O₂)(OH)(H₂O)₂] + H₂O.", "ωB97M-V": 1.6, "PBE0-D3(BJ)": 1.5, "r²SCAN-D4": 1.2, "CCSD(T)": 1.8}, {"member": "acetohydroxamate, as C₂H₅NO₂", "note": "[WO₂(OH)₂(H₂O)₂] + C₂H₅NO₂ ⇌ [WO₂(C₂H₄NO₂)(OH)(H₂O)] + 2 H₂O.", "ωB97M-V": 6.1, "PBE0-D3(BJ)": 7.2, "r²SCAN-D4": 6.3, "CCSD(T)": 7.4}, {"member": "catecholate, as C₆H₆O₂", "note": "[WO₂(OH)₂(H₂O)₂] + C₆H₆O₂ ⇌ [WO(C₆H₄O₂)(OH)₂(H₂O)] + 2 H₂O.", "PBE0-D3(BJ)": 6.0, "r²SCAN-D4": 4.9}, {"member": "citrate, as C₆H₈O₇", "note": "[WO₂(OH)₂(H₂O)₂] + C₆H₈O₇ ⇌ [WO(C₆H₆O₇)(OH)₂] + 3 H₂O.", "ωB97M-V": 4.4, "PBE0-D3(BJ)": 6.7, "r²SCAN-D4": 4.8}, {"member": "ethylene glycol, as C₂H₆O₂", "note": "[WO₂(OH)₂(H₂O)₂] + C₂H₆O₂ ⇌ [WO₂(C₂H₅O₂)(OH)(H₂O)] + 2 H₂O.", "ωB97M-V": 5.3, "PBE0-D3(BJ)": 6.0, "r²SCAN-D4": 5.5, "CCSD(T)": 6.0}, {"member": "fluoride, as HF", "note": "[WO₂(OH)₂(H₂O)₂] + HF ⇌ [WO₂F(OH)(H₂O)₂] + H₂O.", "PBE0-D3(BJ)": 2.3, "r²SCAN-D4": 1.7}, {"member": "glycinate, as C₂H₅NO₂", "note": "[WO₂(OH)₂(H₂O)₂] + C₂H₅NO₂ ⇌ [WO₂(C₂H₄NO₂)(OH)(H₂O)] + 2 H₂O.", "ωB97M-V": 1.8, "PBE0-D3(BJ)": 2.1, "r²SCAN-D4": 0.2, "CCSD(T)": 2.8}, {"member": "glycolate, as C₂H₄O₃", "note": "[WO₂(OH)₂(H₂O)₂] + C₂H₄O₃ ⇌ [WO(C₂H₂O₃)(OH)₂(H₂O)] + 2 H₂O.", "ωB97M-V": 5.9, "PBE0-D3(BJ)": 7.8, "r²SCAN-D4": 7.2}, {"member": "malonate, as C₃H₄O₄", "note": "[WO₂(OH)₂(H₂O)₂] + C₃H₄O₄ ⇌ [WO₂(C₃H₃O₄)(OH)(H₂O)] + 2 H₂O.", "ωB97M-V": 1.0, "PBE0-D3(BJ)": 1.4, "r²SCAN-D4": 0.1, "CCSD(T)": 1.3}, {"member": "maltolate, as C₆H₆O₃", "note": "[WO₂(OH)₂(H₂O)₂] + C₆H₆O₃ ⇌ [WO₂(C₆H₅O₃)(OH)(H₂O)] + 2 H₂O.", "ωB97M-V": 7.1, "PBE0-D3(BJ)": 7.9, "r²SCAN-D4": 7.3, "CCSD(T)": 7.7}, {"member": "oxalate, as C₂H₂O₄", "note": "[WO₂(OH)₂(H₂O)₂] + C₂H₂O₄ ⇌ [WO(C₂O₄)(OH)₂(H₂O)] + 2 H₂O. Its record lists a doubt.", "ωB97M-V": 3.8, "PBE0-D3(BJ)": 5.7, "r²SCAN-D4": 4.5}, {"member": "peroxide, as H₂O₂", "note": "[WO₂(OH)₂(H₂O)₂] + H₂O₂ ⇌ [WO(O₂)(OH)₂(H₂O)₂] + H₂O.", "PBE0-D3(BJ)": 2.8, "r²SCAN-D4": 4.3, "CCSD(T)": 3.7}, {"member": "phenolate, as C₆H₆O", "note": "[WO₂(OH)₂(H₂O)₂] + C₆H₆O ⇌ [WO₂(C₆H₅O)(OH)(H₂O)₂] + H₂O.", "ωB97M-V": 1.5, "PBE0-D3(BJ)": 1.2, "r²SCAN-D4": 0.6, "CCSD(T)": 2.0}, {"member": "phosphate, as H₃PO₄", "note": "[WO₂(OH)₂(H₂O)₂] + H₃PO₄ ⇌ [WO₂(H₂PO₄)(OH)(H₂O)₂] + H₂O.", "ωB97M-V": 1.1, "r²SCAN-D4": -0.4, "CCSD(T)": 2.1}, {"member": "picolinate, as C₆H₅NO₂", "note": "[WO₂(OH)₂(H₂O)₂] + C₆H₅NO₂ ⇌ [WO₂(C₆H₄NO₂)(OH)(H₂O)] + 2 H₂O.", "PBE0-D3(BJ)": 2.3, "CCSD(T)": 3.5}, {"member": "salicylate, as C₇H₆O₃", "note": "[WO₂(OH)₂(H₂O)₂] + C₇H₆O₃ ⇌ [WO(C₇H₄O₃)(OH)₂(H₂O)] + 2 H₂O.", "ωB97M-V": 2.3, "PBE0-D3(BJ)": 3.2, "r²SCAN-D4": 2.3}, {"member": "silicate, as H₄SiO₄", "note": "[WO₂(OH)₂(H₂O)₂] + H₄SiO₄ ⇌ [WO₂(H₃SiO₄)(OH)(H₂O)₂] + H₂O.", "ωB97M-V": 0.7, "r²SCAN-D4": -0.3}]}, {"quantity": "log₁₀ K of exchange, with no outer waters", "methods_and_checks": ["Single points in def2-TZVPD and SMD water, with any CCSD(T) in a local approximation (DLPNO) and near its basis limit, on B3LYP-D4's structures and vibrations of the lowest forms that a learned potential proposed, at 25 °C. Each species' form was chosen by ωB97M-V, allowing for outer waters, and so needn't be its lowest without them, or in another method. We found too few measured constants of this sort to check it. As a rough guide, this is the check of our binding constants. Against 553 binding constants that were measured, or follow from measured constants, ωB97M-V's values with no outer waters were 9.3 powers of ten off on average (185% of their mean size), with a mean error of +9.3.", {"for": ["L-lactate, as C₃H₆O₃", "L-malate, as C₄H₆O₅", "L-tartrate, as C₄H₆O₆", "acetate, as C₂H₄O₂", "acetohydroxamate, as C₂H₅NO₂", "catecholate, as C₆H₆O₂", "ethylene glycol, as C₂H₆O₂", "fluoride, as HF", "glycinate, as C₂H₅NO₂", "glycolate, as C₂H₄O₃", "malonate, as C₃H₄O₄", "maltolate, as C₆H₆O₃", "oxalate, as C₂H₂O₄", "peroxide, as H₂O₂", "phenolate, as C₆H₆O", "phosphate, as H₃PO₄", "picolinate, as C₆H₅NO₂", "salicylate, as C₇H₆O₃", "silicate, as H₄SiO₄"], "about": "The local approximation can err more for a metal's oxo ions than for other species. On seven such reactions it was within 0.04 eV of canonical CCSD(T) for four, and off by 1.0, 2.2 and 2.3 powers of ten for the rest, the last being for HMnO₄'s pKa with no outer waters, which it puts at −2.0 against the canonical −4.3 (about 50% off)."}]}, {"quantity": "the product's shortest bond from the centre to that ligand, in Å", "methods_and_checks": ["B3LYP-D4 in C-PCM water, with no outer waters. Each species' form was chosen by ωB97M-V, allowing for outer waters, and so needn't be its lowest without them, or in another method."], "members": [{"member": "8-hydroxyquinolinate, as C₉H₇NO", "note": "In [WO₂(C₉H₆NO)(OH)(H₂O)].", "B3LYP-D4": 2.001}, {"member": "L-lactate, as C₃H₆O₃", "note": "In [WO(C₃H₄O₃)(OH)₂(H₂O)].", "B3LYP-D4": 1.914}, {"member": "L-malate, as C₄H₆O₅", "note": "In [WO(C₄H₄O₅)(OH)₂].", "B3LYP-D4": 1.924}, {"member": "L-tartrate, as C₄H₆O₆", "note": "In [WO(C₄H₄O₆)(OH)₂(H₂O)].", "B3LYP-D4": 1.935}, {"member": "acetate, as C₂H₄O₂", "note": "In [WO₂(C₂H₃O₂)(OH)(H₂O)₂].", "B3LYP-D4": 2.023}, {"member": "acetohydroxamate, as C₂H₅NO₂", "note": "In [WO₂(C₂H₄NO₂)(OH)(H₂O)].", "B3LYP-D4": 2.044}, {"member": "catecholate, as C₆H₆O₂", "note": "In [WO(C₆H₄O₂)(OH)₂(H₂O)].", "B3LYP-D4": 1.987}, {"member": "citrate, as C₆H₈O₇", "note": "In [WO(C₆H₆O₇)(OH)₂].", "B3LYP-D4": 1.926}, {"member": "ethylene glycol, as C₂H₆O₂", "note": "In [WO₂(C₂H₅O₂)(OH)(H₂O)].", "B3LYP-D4": 1.936}, {"member": "fluoride, as HF", "note": "In [WO₂F(OH)(H₂O)₂].", "B3LYP-D4": 1.933}, {"member": "glycinate, as C₂H₅NO₂", "note": "In [WO₂(C₂H₄NO₂)(OH)(H₂O)].", "B3LYP-D4": 2.037}, {"member": "glycolate, as C₂H₄O₃", "note": "In [WO(C₂H₂O₃)(OH)₂(H₂O)].", "B3LYP-D4": 1.919}, {"member": "malonate, as C₃H₄O₄", "note": "In [WO₂(C₃H₃O₄)(OH)(H₂O)].", "B3LYP-D4": 2.017}, {"member": "maltolate, as C₆H₆O₃", "note": "In [WO₂(C₆H₅O₃)(OH)(H₂O)].", "B3LYP-D4": 2.02}, {"member": "oxalate, as C₂H₂O₄", "note": "In [WO(C₂O₄)(OH)₂(H₂O)].", "B3LYP-D4": 2.032}, {"member": "peroxide, as H₂O₂", "note": "In [WO(O₂)(OH)₂(H₂O)₂].", "B3LYP-D4": 1.948}, {"member": "phenolate, as C₆H₆O", "note": "In [WO₂(C₆H₅O)(OH)(H₂O)₂].", "B3LYP-D4": 1.941}, {"member": "phosphate, as H₃PO₄", "note": "In [WO₂(H₂PO₄)(OH)(H₂O)₂].", "B3LYP-D4": 2.014}, {"member": "picolinate, as C₆H₅NO₂", "note": "In [WO₂(C₆H₄NO₂)(OH)(H₂O)].", "B3LYP-D4": 2.045}, {"member": "salicylate, as C₇H₆O₃", "note": "In [WO(C₇H₄O₃)(OH)₂(H₂O)].", "B3LYP-D4": 1.935}, {"member": "silicate, as H₄SiO₄", "note": "In [WO₂(H₃SiO₄)(OH)(H₂O)₂].", "B3LYP-D4": 1.948}]}]}